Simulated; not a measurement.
{"formula": "La2AgP2O", "space_group": "C2/m", "property": "point defect", "of": {"defect": "Ag vacancy"}, "method": {"name": "HSE06 supercell at one k-point, with the atoms held where r²SCAN left them after a search in PBEsol, and corrected for its size", "program": "VASP 6.6.1, with our DFT code for the band gap and the permittivities, and pydefect 0.10.1 for the correction"}, "notes": ["A shallow level's depth isn't the hybrid's own, since the model takes its mass and permittivity from the study in r²SCAN.", "The remaining notes are on the crystal's structure and ground state.", "r²SCAN puts Cu's and Ag's filled d levels too high, so such a compound's gap is typically 0.6 to 1.1 eV too narrow, and can close."], "caution": "Some of these results are doubtful; see the notes after them.", "values": {"host_band_gap_eV": 0.58, "stable_charges": [0, -1], "transition_levels": [{"charges": "0/-1", "above_valence_band_eV": 0.01, "below_conduction_band_eV": 0.56, "kind": "shallow acceptor"}]}, "structure": {"cell": {"a": 15.312, "b": 4.34, "c": 10.157, "beta": 131.01}, "sites": [["La", "4i", 0.1339, 0, 0.3119], ["La", "4i", 0.1726, 0, 0.7307], ["Ag", "4i", 0.4109, 0, 0.1223], ["P", "4i", 0.1517, 0, 0.0312], ["P", "4i", 0.454, 0, 0.55], ["O", "4i", 0.278, 0, 0.6286]], "relaxed_in": "r²SCAN", "starting_structure": "a calculated one, made by putting other elements into a structure from the Materials Project or the Crystallography Open Database and relaxing it with the learned potential PET-OMat"}, "ground_state": {"method": "r²SCAN", "program": "our DFT code", "energy_above_hull_meV_per_atom": 6, "magnetic_order": "none"}, "notes_on_the_results": {"notes": ["Charges from +3 to −1 were calculated, in a supercell of 48 atoms whose images lie 10.0 Å apart. There, at one mean-value k-point, away from Γ, VASP relaxed eleven defect structures with PBEsol, and then, with r²SCAN, the best at each charge that the defect held. A relaxation stops, often at its first step in the second functional, once it is predicted to gain under 4 meV more in the first or 8 meV in the second, and that gain is counted. One that runs out of steps may have up to 50 meV left. The size correction (after Kumagai and Oba) uses a static permittivity of 23 to 30 by axis, from our DFT code's perturbation theory with r²SCAN. That functional gives this crystal a direct gap of only 0.41 eV, so the permittivity is a rough one, from a coarse k-mesh that avoids the points of high symmetry.", "VASP then ran HSE06 on two of the defect's structures and on the perfect cell, with the atoms held. Those are the states that were stable in r²SCAN or might become so, and the hybrid hasn't tested any other charge. The valence-band top is the perfect cell's highest level, moved by r²SCAN's step from its k-point to the true top, and the gap of 0.6 eV is HSE06's by our DFT code.", "As the Fermi level rises through the gap, the defect's charge goes from 0 to −1. (0/−1) is shallow: no deeper state of its hole was found, and a hydrogen-like model with a calculated band mass of 0.6 free-electron masses binds it by roughly 0.013 eV. No positive state was found to be stable in the gap.", "Counting from the valence-band top, the study from r²SCAN's energies, in the same gap, has (0/−1) shallow, about 0.013 eV from the valence-band top by a hydrogen-like model.", "At a charge of −1, its 3 nearest P (at first 2.47 to 2.51 Å away) move about 0.05 Å inwards.", "In HSE06 some of the charge is in a band at a charge of 0, so that state is left out.", "Much of the conduction-band bottom lies on La, whose 4f levels r²SCAN misplaces, so the defect's levels are less sure than usual.", "These further numbers aren't settled. A state at a charge of 0 isn't counted, since some of the charge is in a band. If it is counted, then by HSE06's own states, at 0 and −1, (0/−1) lies 0.25 eV inside the valence band. The energy of so spread a hole depends on the cell. At its one k-point, the perfect crystal's highest filled level lies 0.50 eV below the valence-band top, and the hole gains up to 0.13 eV by exchange with itself."], "on_the_method": {"known_error": "This sort of defect wasn't checked systematically, but donors' levels deeper than 0.1 eV were 0.3 eV from measured ones on average, and anion vacancies' 0.5 eV."}}, "run_times": {"this_property": ["Our DFT code, r²SCAN single point (12 atoms, 40 k-points): 7 s on 4 vCPUs (Intel Xeon).", "Our DFT code, HSE06 single point with band energies (12 atoms, 72 k-points, bands at 3 k-points): 4.6 min on 16 vCPUs (Intel Xeon).", "Our DFT code, HSE06 single point (12 atoms, 72 k-points): 2.4 min on 16 vCPUs (Intel Xeon).", "Our DFT code, r²SCAN single point with band energies (12 atoms, 81 k-points, bands at 4 k-points): 13 s on 4 vCPUs (Intel Xeon).", "Our DFT code, r²SCAN DFPT permittivity and Born charges with their ground state (12 atoms, 45 k-points): 2.1 min on 16 vCPUs (Intel Xeon).", "Our DFT code, r²SCAN DFPT Γ-point phonons with their ground state (12 atoms, 45 k-points): 9.3 min on 16 vCPUs (Intel Xeon).", "pydefect, finite-size charge corrections, 11 runs: 2 to 3 s each on 4 vCPUs, summing to 30 s.", "Its runs, timed or not, include those on the perfect crystal, and the semilocal search for the defect's structures."]}}